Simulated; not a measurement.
{"material": "amorphous SiO₂/largely crystalline HfO₂ with an oxide layer of 50% Ce and 50% Dy", "family": "dipole layers between amorphous silica and largely crystalline hafnia", "design": {"dopant": "Ce", "codopant": "Dy", "share": 50}, "added_cations_1e14_per_cm2": {"Ce": 3.63, "Dy": 3.63}, "method": "Learned potentials made this structure. NEP89 quenched the two films, and PET-MAD relaxed them, and then, with every mass set to 25 u, melted the middle of the stack at 5000 K, held it at 3200 K for 4.5 ps, cooled it to 1400 K in 9 ps and then to 100 K, and relaxed it. r²SCAN in our DFT code at 500 eV (PAW, Γ point, dipole correction) then relaxed it for up to 12 steps, towards 0.12 eV/Å. Atoms tagged 0 stayed where the potentials put them, and those tagged 2 moved as one body. The undoped stacks' and crystalline oxides' values were calculated beforehand in our DFT code, with the same PAW files. A threshold shift is the vacuum step of a blank, which is the same stack with a layer of HfO₂, less this stack's. The learned potential is poor for open 4f shells, so it melted Y in place of Dy, and only the DFT relaxation tells the two apart. There Dy is trivalent, with its 4f electrons held in the core, so their levels are left out of the gap.", "check_against_measurements": "This method missed its check: for six elements, differences between mean shifts were 0.32 V off, where 0.25 was allowed and predicting no change gives 0.44. That supports a large change's direction, and not its size. The other quantities are unchecked. No measured shift was compared for Ce. Measured with Dy alone, in other stacks: about −0.25 V from a 1 nm cap, of which an unknown share reached the interface (Van Elshocht et al., Journal of Vacuum Science and Technology B 27, 209, 2009).", "limits": "There is no silicon channel, gate metal or fixed charge, and the layer was put at the interface by hand. The potentials have no explicit long-range electrostatics. PET-MAD's energies favour large dipoles more than r²SCAN's do, so it probably exaggerates differences between layers. The slab's free faces can set its gap. The melt's height is fixed by an assumed volume for each oxide, which the added thickness mostly repeats.", "note": "This is one small glass. Its step scatters from glass to glass by 0.6 to 1.2 V, depending on the layer, so only the mean of many is a prediction. A state's shares are as our DFT code divides it among the atoms, and another division would give other shares.", "caution": "Some of these results are doubtful; see the notes after them.", "zero_of_the_shifts": "The blank only adds HfO₂ to HfO₂, which should shift nothing, yet its vacuum step lies 0.26 ± 0.05 V from that of the stack with no layer, for an unknown cause. So the zero of these shifts is unsure by about that much, and those from the blank were mostly more negative than the measured ones.", "threshold_shift_of_all_cells_V": {"mean": -0.493, "standard_error": 0.064, "cells": 121, "mean_from_the_stack_with_no_layer": -0.224}, "r2SCAN": {"vacuum_step_hafnia_less_silica_eV": -1.15, "slab_gap_eV": 1.297, "highest_filled_state_shares": {"O": 0.94, "Si": 0.0, "Hf": 0.04, "Dy": 0.01, "Ce": 0.0}, "lowest_empty_state_shares": {"O": 0.03, "Si": 0.0, "Hf": 0.0, "Dy": 0.0, "Ce": 0.97}, "threshold_shift_V": -0.54, "largest_force_left_eV_per_angstrom": 0.072, "dopants": {"Ce": {"effective_coordination_number": 4.02, "oxygen_bond_angstrom": 2.152, "share_of_its_oxygens_on_Si": 0.65, "share_of_its_oxygens_on_Hf": 0.35}, "Dy": {"effective_coordination_number": 5.5, "oxygen_bond_angstrom": 2.26, "share_of_its_oxygens_on_Si": 0.25, "share_of_its_oxygens_on_Hf": 0.8}}, "Si_O_Si_bridges": 41, "oxygens_on_one_Si": 14, "O_O_bonds": 0}, "structure_from_the_learned_potentials": {"cell_angstrom": [10.5, 10.5, 29.0], "elements": "O O O O O O O O O Si O O Si Si O Si Si Si O O O O O O O Si O O O O O Si O O O O O O O O O O Si Si Si O Si O O O Si O O O Si Si O O Si Si Si O Si O Si Si O O Si O Si Si O Hf O O O O O O O Hf Hf O O O Hf Hf O Hf O O O Hf Hf O Hf O O O Hf O O O O O O Hf O O O O Hf O O Hf O Hf Hf O O O O Hf O Hf O O O O O Hf O Hf Hf O Hf Hf O Hf O Hf O O Dy Ce O Dy O O Ce Dy O O O O O Dy O O O O Ce Ce O O", "tags": "1001000100101011101011011101100011011110001100100000001011101111101100002221211212211121211222111111121212112122211111221221121112222212212221221111111111111111111111", "positions_angstrom": [[1.364, 0.257, 10.033], [7.977, 2.748, 6.657], [0.426, 9.484, 7.239], [3.922, 6.662, 14.806], [2.584, 2.646, 5.529], [4.185, 0.449, 5.99], [9.515, 9.741, 5.052], [1.176, 5.746, 9.365], [2.039, 4.202, 7.556], [7.746, 1.691, 7.852], [1.357, 9.724, 12.468], [6.371, 1.012, 7.396], [2.461, 1.142, 9.274], [0.568, 9.525, 5.613], [5.448, 4.137, 13.052], [5.278, 4.92, 9.496], [10.313, 5.232, 10.145], [9.56, 9.828, 8.027], [5.185, 9.04, 10.587], [1.297, 8.131, 5.115], [0.157, 5.821, 11.609], [3.983, 0.586, 9.49], [8.597, 4.931, 5.415], [8.86, 6.074, 9.842], [7.727, 2.272, 9.36], [3.314, 3.325, 11.026], [0.085, 3.268, 6.027], [0.75, 3.608, 13.005], [5.885, 5.688, 10.828], [8.351, 9.051, 7.271], [9.152, 0.88, 7.857], [5.559, 10.349, 6.648], [5.448, 1.591, 14.034], [10.434, 4.329, 19.425], [2.138, 6.81, 7.291], [3.98, 9.544, 13.168], [9.738, 9.137, 9.505], [7.536, 3.653, 11.477], [2.318, 2.592, 9.992], [9.245, 4.48, 7.999], [2.243, 1.184, 7.682], [7.773, 6.522, 7.366], [1.313, 5.009, 12.48], [2.335, 6.881, 14.745], [9.147, 3.828, 6.491], [1.614, 5.299, 5.233], [4.581, 2.836, 13.608], [8.038, 7.598, 5.03], [1.598, 0.23, 5.28], [6.657, 4.666, 8.626], [1.607, 3.85, 6.037], [4.051, 5.562, 8.549], [10.165, 6.702, 6.395], [6.602, 9.758, 5.509], [8.6, 2.737, 10.664], [1.216, 6.734, 5.956], [7.241, 7.595, 18.234], [1.845, 5.971, 16.001], [4.344, 9.509, 9.251], [2.69, 1.112, 6.112], [6.577, 4.785, 12.107], [2.61, 4.705, 11.506], [2.443, 9.662, 13.678], [2.945, 8.715, 9.12], [4.484, 8.481, 11.999], [8.066, 5.465, 8.547], [4.664, 3.582, 10.146], [9.225, 1.558, 11.524], [8.619, 6.443, 5.994], [5.19, 9.317, 7.88], [2.451, 5.576, 8.304], [8.099, 9.102, 5.66], [5.69, 3.963, 22.153], [4.22, 7.464, 23.54], [2.925, 2.217, 23.915], [4.69, 1.806, 16.925], [5.367, 9.213, 23.966], [7.475, 5.706, 20.183], [9.718, 0.37, 14.004], [8.22, 3.965, 21.963], [7.758, 2.082, 16.018], [6.807, 5.713, 22.444], [1.556, 2.216, 22.44], [7.079, 2.269, 20.342], [9.183, 1.975, 18.858], [9.146, 8.306, 13.05], [1.557, 9.215, 22.438], [9.363, 9.261, 15.146], [0.118, 2.213, 23.967], [2.842, 0.503, 19.83], [10.119, 7.699, 16.264], [2.926, 9.218, 23.913], [2.924, 5.719, 23.914], [4.22, 0.463, 23.543], [8.556, 3.812, 19.831], [9.642, 4.474, 16.819], [1.855, 3.925, 19.584], [4.104, 9.431, 19.541], [4.74, 4.336, 18.41], [3.631, 3.39, 14.831], [5.702, 8.977, 18.466], [2.97, 7.465, 21.956], [1.691, 9.21, 20.292], [5.365, 5.713, 23.966], [1.99, 8.476, 14.723], [8.175, 5.716, 23.919], [9.74, 10.425, 16.716], [5.625, 2.471, 18.552], [0.44, 3.966, 22.154], [9.402, 9.497, 19.619], [0.441, 7.466, 22.153], [0.119, 9.215, 23.966], [9.471, 7.465, 23.546], [6.629, 0.431, 18.33], [0.567, 2.266, 15.691], [6.241, 5.705, 18.353], [3.11, 7.748, 11.585], [0.214, 6.066, 17.249], [4.219, 3.962, 23.544], [8.22, 0.465, 21.961], [5.212, 9.114, 16.571], [8.177, 2.217, 23.921], [8.222, 7.464, 21.961], [9.415, 2.459, 16.821], [2.086, 5.777, 20.324], [6.808, 2.215, 22.446], [6.946, 9.208, 20.313], [4.786, 7.05, 18.985], [2.21, 3.756, 17.659], [2.97, 0.465, 21.957], [5.692, 0.465, 22.154], [9.473, 0.464, 23.544], [0.442, 0.465, 22.15], [1.556, 5.716, 22.44], [2.939, 7.571, 19.745], [5.367, 2.214, 23.97], [6.808, 9.214, 22.443], [8.08, 0.486, 19.766], [5.694, 7.464, 22.152], [9.47, 3.964, 23.547], [8.176, 9.217, 23.918], [8.437, 7.666, 19.861], [2.968, 3.965, 21.959], [0.118, 5.715, 23.968], [5.874, 7.602, 15.072], [7.885, 7.711, 11.773], [5.808, 7.903, 12.755], [6.267, 0.613, 15.719], [1.573, 2.108, 20.352], [2.263, 0.575, 14.429], [0.411, 1.463, 12.917], [3.826, 4.92, 16.367], [7.276, 3.891, 18.31], [7.433, 9.225, 15.12], [9.942, 6.982, 18.88], [1.881, 7.453, 18.12], [3.61, 2.419, 12.325], [0.45, 9.19, 18.101], [1.647, 6.168, 13.504], [4.244, 1.895, 19.765], [9.905, 3.684, 10.258], [7.494, 5.882, 12.852], [1.324, 8.667, 10.474], [2.46, 1.768, 16.297], [5.892, 5.875, 16.426], [1.982, 0.4, 17.997]]}, "structure_after_r2SCAN": {"cell_angstrom": [10.5, 10.5, 29.0], "elements": "O O O O O O O O O Si O O Si Si O Si Si Si O O O O O O O Si O O O O O Si O O O O O O O O O O Si Si Si O Si O O O Si O O O Si Si O O Si Si Si O Si O Si Si O O Si O Si Si O Hf O O O O O O O Hf Hf O O O Hf Hf O Hf O O O Hf Hf O Hf O O O Hf O O O O O O Hf O O O O Hf O O Hf O Hf Hf O O O O Hf O Hf O O O O O Hf O Hf Hf O Hf Hf O Hf O Hf O O Dy Ce O Dy O O Ce Dy O O O O O Dy O O O O Ce Ce O O", "tags": "1001000100101011101011011101100011011110001100100000001011101111101100002221211212211121211222111111121212112122211111221221121112222212212221221111111111111111111111", "positions_angstrom": [[1.322, 0.236, 9.931], [7.977, 2.748, 6.657], [0.426, 9.484, 7.239], [3.898, 6.795, 14.808], [2.584, 2.646, 5.529], [4.185, 0.449, 5.99], [9.515, 9.741, 5.052], [1.166, 5.742, 9.342], [2.039, 4.202, 7.556], [7.746, 1.691, 7.852], [1.575, 9.948, 12.427], [6.371, 1.012, 7.396], [2.455, 1.145, 9.272], [0.568, 9.525, 5.613], [5.468, 4.264, 13.045], [5.278, 4.931, 9.488], [10.308, 5.272, 10.136], [9.56, 9.828, 8.027], [5.217, 9.071, 10.597], [1.297, 8.131, 5.115], [0.163, 5.93, 11.571], [3.968, 0.578, 9.509], [8.597, 4.931, 5.415], [8.856, 6.102, 9.828], [7.764, 2.256, 9.374], [3.298, 3.372, 11.029], [0.085, 3.268, 6.027], [0.752, 3.773, 13.034], [5.892, 5.724, 10.803], [8.351, 9.051, 7.271], [9.152, 0.88, 7.857], [5.559, 10.349, 6.648], [5.482, 1.736, 14.04], [10.534, 4.534, 19.37], [2.138, 6.81, 7.291], [4.123, 9.519, 13.271], [9.721, 9.127, 9.51], [7.498, 3.652, 11.445], [2.306, 2.572, 10.043], [9.245, 4.48, 7.999], [2.243, 1.184, 7.682], [7.773, 6.522, 7.366], [1.326, 5.138, 12.454], [2.311, 7.004, 14.73], [9.147, 3.828, 6.491], [1.614, 5.299, 5.233], [4.605, 2.971, 13.612], [8.038, 7.598, 5.03], [1.598, 0.23, 5.28], [6.657, 4.666, 8.626], [1.607, 3.85, 6.037], [4.051, 5.562, 8.549], [10.165, 6.702, 6.395], [6.602, 9.758, 5.509], [8.618, 2.748, 10.689], [1.216, 6.734, 5.956], [7.277, 7.796, 18.199], [1.828, 6.076, 15.971], [4.35, 9.507, 9.261], [2.69, 1.112, 6.112], [6.606, 4.833, 12.062], [2.596, 4.774, 11.465], [2.563, 9.779, 13.696], [2.965, 8.694, 9.162], [4.554, 8.5, 12.02], [8.066, 5.465, 8.547], [4.648, 3.605, 10.148], [9.276, 1.642, 11.617], [8.619, 6.443, 5.994], [5.19, 9.317, 7.88], [2.451, 5.576, 8.304], [8.099, 9.102, 5.66], [5.761, 4.148, 22.12], [4.291, 7.649, 23.508], [2.995, 2.402, 23.883], [4.802, 2.048, 16.882], [5.438, 9.398, 23.933], [7.53, 5.896, 20.149], [9.867, 0.311, 14.004], [8.29, 4.15, 21.93], [7.881, 2.219, 15.951], [6.877, 5.898, 22.411], [1.627, 2.401, 22.408], [7.132, 2.46, 20.301], [9.238, 2.153, 18.831], [9.25, 8.3, 13.087], [1.628, 9.4, 22.406], [9.372, 9.292, 15.175], [0.189, 2.398, 23.934], [2.846, 0.677, 19.8], [10.133, 7.75, 16.283], [2.996, 9.403, 23.88], [2.994, 5.904, 23.882], [4.291, 0.648, 23.51], [8.63, 4.004, 19.772], [9.741, 4.515, 16.825], [1.966, 4.089, 19.571], [4.132, 9.632, 19.514], [4.762, 4.543, 18.412], [3.658, 3.547, 14.824], [5.743, 9.184, 18.467], [3.041, 7.65, 21.923], [1.724, 9.378, 20.246], [5.436, 5.898, 23.933], [1.978, 8.603, 14.699], [8.245, 5.901, 23.887], [9.748, 10.514, 16.711], [5.672, 2.679, 18.552], [0.511, 4.151, 22.121], [9.441, 9.676, 19.59], [0.512, 7.651, 22.12], [0.189, 9.4, 23.933], [9.542, 7.65, 23.513], [6.677, 0.63, 18.298], [0.634, 2.3, 15.552], [6.271, 5.907, 18.333], [3.159, 7.811, 11.641], [0.257, 6.133, 17.294], [4.29, 4.148, 23.511], [8.291, 0.65, 21.929], [5.216, 9.348, 16.577], [8.247, 2.402, 23.888], [8.292, 7.649, 21.929], [9.535, 2.5, 16.768], [2.158, 5.948, 20.296], [6.878, 2.4, 22.413], [6.986, 9.406, 20.281], [4.844, 7.255, 18.991], [2.261, 3.875, 17.628], [3.041, 0.65, 21.924], [5.763, 0.65, 22.121], [9.544, 0.649, 23.512], [0.512, 0.65, 22.117], [1.626, 5.902, 22.407], [2.994, 7.746, 19.726], [5.438, 2.399, 23.938], [6.879, 9.4, 22.41], [8.135, 0.671, 19.74], [5.765, 7.649, 22.12], [9.541, 4.149, 23.515], [8.246, 9.402, 23.886], [8.469, 7.851, 19.83], [3.038, 4.15, 21.927], [0.188, 5.9, 23.936], [5.795, 7.832, 15.089], [7.968, 7.745, 11.801], [5.89, 7.882, 12.733], [6.346, 0.784, 15.712], [1.595, 2.288, 20.322], [2.465, 0.682, 14.473], [0.475, 1.617, 13.055], [3.851, 5.086, 16.357], [7.303, 4.097, 18.288], [7.443, 9.346, 15.072], [9.98, 7.161, 18.872], [1.955, 7.573, 18.093], [3.605, 2.526, 12.363], [0.493, 9.296, 18.1], [1.659, 6.317, 13.454], [4.219, 2.103, 19.682], [9.901, 3.732, 10.288], [7.617, 5.896, 12.742], [1.335, 8.721, 10.529], [2.578, 1.913, 16.298], [5.894, 6.092, 16.41], [1.991, 0.562, 17.964]]}, "notes_on_the_results": {"known_limit": "Where our DFT code holds a lanthanide's 4f shell in the core, it uses pslibrary's PAW files with an added f projector. That projector was set by agreement with VASP, so a repeat in VASP isn't wholly independent. "}, "run_times": ["melt and quench of 2 cells with the learned potential PET-MAD, 64 runs (166 atoms): 2,069 to 6,482 s each on 4 vCPUs (AMD EPYC, Intel Xeon).", "r²SCAN relaxation in our DFT code, 128 runs (166 atoms): 449 to 12,205 s each on 16 vCPUs (AMD EPYC, Intel Xeon).", "HSE06 single point in our DFT code, 3 runs (166 atoms): 586 to 864 s each on 16 vCPUs (AMD EPYC, Intel Xeon)."]}